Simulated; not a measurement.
{"formula": "Zr2RhAu3", "space_group": "P4mm", "property": "electric field gradients and quadrupole couplings", "method": {"name": "r²SCAN", "program": "dft", "known_error": "These runs use's own PAW data, which differ from the ground state's."}, "notes": ["The gradients are for atoms at rest. Vzz is the tensor's principal value of largest size. A coupling is the size of eQVzz/h, for the isotope's tabulated quadrupole moment Q (Stone, IAEA, INDC(NDS)-0833, 2021). A site's number counts its element's sites in the structure's order.", "Spin–orbit coupling is left out, which can move the gradients at and beside Au. In our tests it moved some heavy elements' by next to nothing, and Bi's in Bi₂Se₃ by over half."], "caution": "Some of these results are doubtful; see the notes after them.", "structure": {"cell": {"a": 3.535, "c": 8.709}, "sites": [["Zr", "1a", 0, 0, 0], ["Zr", "1b", 0.5, 0.5, 0.4815], ["Rh", "1a", 0, 0, 0.3306], ["Au", "1a", 0, 0, 0.658], ["Au", "1b", 0.5, 0.5, 0.1597], ["Au", "1b", 0.5, 0.5, 0.8283]], "relaxed_in": "r²SCAN", "starting_structure": "a calculated one from the Open Quantum Materials Database"}, "values": {"sites": {"Zr1": {"Vzz_1e21_V_per_m2": -2.54, "asymmetry": 0.0, "isotope": "91Zr", "quadrupole_coupling_size_MHz": 10.8, "highest_NQR_line_MHz": 3.24}, "Zr2": {"Vzz_1e21_V_per_m2": 0.78, "asymmetry": 0.0, "isotope": "91Zr", "quadrupole_coupling_size_MHz": 3.33, "highest_NQR_line_MHz": 0.999}, "Rh": {"Vzz_1e21_V_per_m2": -7.51, "asymmetry": 0.0}, "Au1": {"Vzz_1e21_V_per_m2": -16.6, "asymmetry": 0.0, "Vzz_axis": "along c (along its bonds to Rh and Zr)", "isotope": "197Au", "quadrupole_coupling_size_MHz": 220, "highest_NQR_line_MHz": 110}, "Au2": {"Vzz_1e21_V_per_m2": -10.1, "asymmetry": 0.0, "Vzz_axis": "along c (along its bonds to Au and Zr)", "isotope": "197Au", "quadrupole_coupling_size_MHz": 133, "highest_NQR_line_MHz": 66.5}, "Au3": {"Vzz_1e21_V_per_m2": -9.47, "asymmetry": 0.0, "Vzz_axis": "along c (along its bonds to Au and Zr)", "isotope": "197Au", "quadrupole_coupling_size_MHz": 125, "highest_NQR_line_MHz": 62.6}}}, "ground_state": {"method": "r²SCAN", "program": "dft", "energy_above_hull_meV_per_atom": 0, "magnetic_order": "none"}, "notes_on_the_results": {"notes": ["By Löwdin's projections in the DFT code, Au1's d orbitals hold 9.60 electrons, and dxy + dx²−y² − (dxz + dyz)/2 − dz² is +0.03, with z along the axis of Vzz; Au2's d orbitals hold 9.52 electrons, and dxy + dx²−y² − (dxz + dyz)/2 − dz² is +0.04, with z along the axis of Vzz; Au3's d orbitals hold 9.58 electrons, and dxy + dx²−y² − (dxz + dyz)/2 − dz² is +0.02, with z along the axis of Vzz. These counts move charge from anions to cations, so they compare only between sites with like neighbours, and to about 0.03 electron. A positive imbalance makes Vzz more positive, but uneven p orbitals, which aren't counted, often outweigh it.", "The gradient at Au1, Au2 and Au3 is less sure than the known error says. Those of linear gold(I) were 11 to 38% too small, and those of square-planar gold(III) up to 1.9 mm/s off, most of all where the measured one is near zero.", "At Zr1, Zr2 and Rh, a coarser mesh of k-points may change the gradient by up to a quarter, or by 0.04 × 10²¹ V/m² where it is small."]}, "run_times": {"this_property": ["r²SCAN single point with electric field gradients (6 atoms, 3,610 k-points): 69 s on 4 vCPUs (Intel Xeon).", "r²SCAN single point with electric field gradients on a coarser k-mesh as a check (6 atoms, 1,620 k-points): 2.5 min on 4 vCPUs (Intel Xeon).", "r²SCAN single point (6 atoms, 784 k-points): 25 s on 4 vCPUs (AMD EPYC).", "Together these used 16 vCPU-minutes."]}}